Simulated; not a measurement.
{"formula": "RbNa2CrF6", "space_group": "P2_1/c", "property": "magnetic ordering temperature, exchange couplings and magnons", "method": {"name": "r²SCAN+U (U = 1 eV on Cr) fit to collinear orders' energies, with a classical Monte Carlo", "program": "The DFT code and UppASD 6.0.2", "known_error": "On oxides and fluorides with a U it was mostly too low, and came within a quarter of the measured ordering temperature for 7 of 9 in our first test but only 1 of 11 in a second, where it gave 0.1 to 2 times the measured one, and it was far too high for a ferromagnetic iodide."}, "notes": ["These values belong to the calculated collinear order, which may well not be the real one, and another order would have others.", "The couplings are from the energies of collinear orders, with the relaxed crystal held. 17 runs were made, in cells of up to 40 atoms. The k-meshes have 16 to 36 points.", "The Curie–Weiss temperature is much rougher than an ordering temperature, and can have the wrong sign where couplings compete.", "A coupling's neighbours are the number of such pairs that an atom of its first site has, on average.", "With the same couplings, quantum spins S would have mean-field and Curie–Weiss temperatures (S + 1)/S times as large as these classical ones.", "With a U the couplings and magnons may still be too strong. Classical spins order too low, which can hide that in the temperature.", "The remaining notes are on the crystal's structure and ground state.", "In our tests on five chlorides and bromides, the gap in r²SCAN with a U was up to 1.5 eV too narrow. We have tested no fluoride, whose gap may be several eV too narrow.", "r²SCAN+U can choose the wrong magnetic order, or give one to a crystal that really has none."], "caution": "The crystal's structure or ground state is in some doubt; see the notes after the results.", "values": {"curie_temperature_K": 0.37, "mean_field_temperature_K": 0.5, "curie_weiss_temperature_K": 0.5, "model_keeps_the_order": true, "magnon_bandwidth_meV": 0.14, "spin_wave_stiffness_meV_Å2": 0.44, "exchange_stiffness_pJ_per_m": 0.0, "mean_spins_with_what_they_induce_μB": {"Cr": 3.0}, "chief_couplings": [{"pair": "Cr–Cr", "distance_Å": 5.86, "neighbours": 2, "J_meV": 0.01}, {"pair": "Cr–Cr", "distance_Å": 5.89, "neighbours": 4, "J_meV": 0.01}, {"pair": "Cr–Cr", "distance_Å": 5.91, "neighbours": 2, "J_meV": 0.03}, {"pair": "Cr–Cr", "distance_Å": 5.95, "neighbours": 4, "J_meV": 0.01}, {"pair": "Cr–Cr", "distance_Å": 8.32, "neighbours": 2, "J_meV": 0.0}, {"pair": "Cr–Cr", "distance_Å": 8.42, "neighbours": 2, "J_meV": 0.0}]}, "structure": {"cell": {"a": 5.859, "b": 5.91, "c": 10.191, "beta": 124.26}, "sites": [["Rb", "2a", 0, 0, 0], ["Na", "4e", 0.288, 0.0794, 0.7797], ["Cr", "2d", 0.5, 0, 0.5], ["F", "4e", 0.1373, 0.0499, 0.3094], ["F", "4e", 0.3561, 0.6258, 0.1132], ["F", "4e", 0.4707, 0.2013, 0.0585]], "relaxed_in": "r²SCAN+U (U = 1 eV on Cr)", "starting_structure": "a calculated one from the Alexandria database"}, "ground_state": {"method": "r²SCAN+U", "program": "dft", "energy_above_hull_meV_per_atom": 72, "magnetic_order": "ferromagnetic", "kind_of_order_is_decided_in_this_method": false}, "notes_on_the_results": {"notes": ["They are fitted to E = −Σ J e·e over pairs of unit vectors, so a positive J favours parallel spins. There are 6 couplings, out to 8.4 Å, which take in those of longer bonds. The fit has no separate term for one bond within that reach, at 8.32 Å, so its coupling is either missing or taken in by others. The fit misses the energies by 0.00 meV per spin, where those energies span 0.11 meV per spin.", "All of one atom's couplings add up to: Cr +0.13 meV.", "In the model this order is stable against every small turn, so no spiral, canting or other order lies lower.", "The magnons are from linear spin-wave theory without anisotropy. Their stiffness is the geometric mean of three principal values that run from 0.27 to 0.89 meV Å².", "The remaining notes are on the crystal's structure and ground state.", "The magnetic order is undecided, since the lowest states are too close to rank with confidence."]}, "run_times": {"this_property": ["r²SCAN+U single point, 16 runs (spin-polarised): from 6 s (20 atoms, 36 k-points) to 13 s (40 atoms, 16 k-points) on 16 vCPUs (AMD EPYC), summing to 2.4 min.", "r²SCAN+U single point (20 atoms, 36 k-points, spin-polarised): 10 s on 4 vCPUs (AMD EPYC).", "UppASD, classical Heisenberg Monte Carlo temperature scan with the model's ground state and spin waves (2 spins and 16 couplings per cell, supercells of some thousands of spins): 19 s on 16 vCPUs (AMD EPYC).", "Together these used 45 vCPU-minutes."]}}